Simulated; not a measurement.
{"formula": "Ho4B6O15", "space_group": "C2/c", "property": "orbital make-up of the electronic states", "method": {"name": "r²SCAN, with Löwdin's projections of the states", "program": "our DFT code", "known_error": "In our tests on 61 crystals, our DFT code and VASP agreed within 0.05 eV on a centre and 1 point on a share nine times in ten, but another choice of orbitals often changes a share by 10 to 60% of itself, and typically moves a centre by 0.1 eV, or by 0.3 for an early metal's d and 0.7 for a metal's p."}, "notes": ["Our DFT code projects the states on free atoms' orbitals, made orthogonal by Löwdin's method, and our own script averages over energy, so counts and shares are approximate.", "A shell's centre is the mean energy of the middle 80% of its filled states, over all its element's atoms, and its marks are the means around their 10% and 90% points. Its count includes its share of the bonds, so a formally empty shell has one too.", "What a shell has below the lowest energy that is counted, as in the 2s bands of N, O and F, is left out, so its count can be short.", "Energies are from the valence-band top, and states are counted down to −12 eV. A shell may have gaps between its marks, so its centre is a mean and needn't be a level. Weight in a distant band can pull a mark far out, and the centre too.", "The shares of the highest filled and the lowest empty state are means over any states that are degenerate with them. Those within 0.3 eV can differ, since a flatter band nearby can outweigh that state.", "The rest of the states lies in shells that aren't named, such as most elements' outer s, or in no orbital, as between the atoms. Most metals' empty p shells aren't projected on, so their neighbours' counts and shares take in part of that weight.", "The d shell of Ho is wide enough to take in part of the neighbours' states, so its weight in the filled states can be too high.", "The remaining notes are on the crystal's structure and ground state.", "The measured crystal that matches it was made under high pressure, and may be only metastable at normal pressure.", "Ho is calculated as trivalent, with its 4f electrons held in the core, so their moment and levels are left out. Its PAW file is pslibrary's, regenerated with an added f projector that was set by agreement with VASP.", "The gap in r²SCAN is usually too narrow, but the 4f levels that are left out, above all Pr's and Tb's, can really lie inside a wide gap, and make the real one narrower still."], "values": {"filled_shells": {"Ho 5d": {"electrons_per_atom": 1.1, "centre_eV": -2.75, "lower_mark_eV": -5.9, "upper_mark_eV": -0.7}, "B 2p": {"electrons_per_atom": 1.0, "centre_eV": -5.21, "lower_mark_eV": -7.3, "upper_mark_eV": -2.6}, "O 2p": {"electrons_per_atom": 4.9, "centre_eV": -2.73, "lower_mark_eV": -6.6, "upper_mark_eV": -0.5}}, "shares_within_0.3_eV_of_the_valence_band_top_percent": {"O 2p": 95, "Ho 5d": 3, "the rest": 2}, "shares_within_0.3_eV_of_the_conduction_band_bottom_percent": {"Ho 5d": 86, "O 2p": 5, "B 2p": 3, "the rest": 6}, "shares_of_the_highest_filled_state_percent": {"O 2p": 97, "Ho 5d": 1, "the rest": 2}, "shares_of_the_lowest_empty_state_percent": {"Ho 5d": 87, "O 2p": 4, "B 2p": 3, "the rest": 6}}, "structure": {"cell": {"a": 11.618, "b": 4.353, "c": 18.677, "beta": 96.58}, "sites": [["Ho", "8f", 0.1343, 0.2024, 0.0995], ["Ho", "8f", 0.1368, 0.2124, 0.3038], ["B", "8f", 0.0682, 0.2706, 0.6945], ["B", "8f", 0.0962, 0.2949, 0.9128], ["B", "8f", 0.169, 0.19, 0.4747], ["O", "4e", 0, 0.8693, 0.25], ["O", "8f", 0.0148, 0.1751, 0.621], ["O", "8f", 0.0653, 0.4025, 0.1971], ["O", "8f", 0.084, 0.3717, 0.43], ["O", "8f", 0.1279, 0.1222, 0.9795], ["O", "8f", 0.1819, 0.1308, 0.7039], ["O", "8f", 0.1794, 0.261, 0.861], ["O", "8f", 0.2096, 0.2968, 0.5499]], "relaxed_in": "r²SCAN", "starting_structure": "a measured one from the Crystallography Open Database"}, "ground_state": {"method": "r²SCAN", "program": "our DFT code", "energy_above_hull_meV_per_atom": 32, "magnetic_order_without_4f_moments": "none"}, "run_times": {"this_property": ["Our DFT code, r²SCAN single point with density of states (50 atoms, 108 k-points, 588-point k-mesh for the density of states): 2.4 min on 16 vCPUs (AMD EPYC)."]}}